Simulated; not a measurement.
{"material": "amorphous SiO₂/largely crystalline HfO₂ with an oxide layer of 75% Ba and 25% Nb", "family": "dipole layers between amorphous silica and largely crystalline hafnia", "design": {"dopant": "Nb", "codopant": "Ba", "share": 75}, "added_cations_1e14_per_cm2": {"Ba": 5.44, "Nb": 1.81}, "method": "Learned potentials made this structure. NEP89 quenched the two films, and PET-MAD relaxed them, and then, with every mass set to 25 u, melted the middle of the stack at 5000 K, held it at 3200 K for 4.5 ps, cooled it to 1400 K in 9 ps and then to 100 K, and relaxed it. r²SCAN at 500 eV (PAW, Γ point, dipole correction) then relaxed it for up to 12 steps, towards 0.12 eV/Å. Atoms tagged 0 stayed where the potentials put them, and those tagged 2 moved as one body. The undoped stacks' and crystalline oxides' values were calculated beforehand in the DFT code, with the same PAW files. A threshold shift is the vacuum step of a blank, which is the same stack with a layer of HfO₂, less this stack's.", "check_against_measurements": "This method missed its check: for six elements, differences between mean shifts were 0.32 V off, where 0.25 was allowed and predicting no change gives 0.44. That supports a large change's direction, and not its size. The other quantities are unchecked. No measured shift was compared for Ba. No measured shift was compared for Nb.", "limits": "There is no silicon channel, gate metal or fixed charge, and the layer was put at the interface by hand. The potentials have no explicit long-range electrostatics. PET-MAD's energies favour large dipoles more than r²SCAN's do, so it probably exaggerates differences between layers. The slab's free faces can set its gap. The melt's height is fixed by an assumed volume for each oxide, which the added thickness mostly repeats.", "note": "This is one small glass. Its step scatters from glass to glass by 0.6 to 1.2 V, depending on the layer, so only the mean of many is a prediction. A state's shares are as the DFT code divides it among the atoms, and another division would give other shares.", "zero_of_the_shifts": "The blank only adds HfO₂ to HfO₂, which should shift nothing, yet its vacuum step lies 0.26 ± 0.05 V from that of the stack with no layer, for an unknown cause. So the zero of these shifts is unsure by about that much, and those from the blank were mostly more negative than the measured ones.", "threshold_shift_of_all_cells_V": {"mean": -1.18, "standard_error": 0.075, "cells": 127, "mean_from_the_stack_with_no_layer": -0.92}, "r2SCAN": {"vacuum_step_hafnia_less_silica_eV": -0.551, "slab_gap_eV": 3.943, "highest_filled_state_shares": {"O": 0.95, "Si": 0.01, "Hf": 0.03, "Ba": 0.01, "Nb": 0.0}, "lowest_empty_state_shares": {"O": 0.37, "Si": 0.03, "Hf": 0.01, "Ba": 0.04, "Nb": 0.56}, "threshold_shift_V": -1.307, "largest_force_left_eV_per_angstrom": 0.115, "dopants": {"Ba": {"effective_coordination_number": 5.16, "oxygen_bond_angstrom": 2.715, "share_of_its_oxygens_on_Si": 0.57, "share_of_its_oxygens_on_Hf": 0.43}, "Nb": {"effective_coordination_number": 3.91, "oxygen_bond_angstrom": 1.874, "share_of_its_oxygens_on_Si": 0.5, "share_of_its_oxygens_on_Hf": 0.1}}, "Si_O_Si_bridges": 41, "oxygens_on_one_Si": 14, "O_O_bonds": 0}, "structure_from_the_learned_potentials": {"cell_angstrom": [10.5, 10.5, 30.0], "elements": "O O Si O Si O O O O O Si Si O O O O O O O Si O O Si O O O O O Si O O O O Si O Si O Si O O Si O O O Si O O O Si O Si Si Si Si Si O O O O O O O O O Si Si Si Si O Si O Si Hf O O O Hf Hf O O O O O O Hf Hf O O O O O O O O O O O O O O O Hf Hf O O Hf Hf O O Hf Hf O O O Hf O O Hf Hf Hf O Hf O O O O O Hf O O Hf Hf O Hf O O O O Hf Hf O O Hf Hf Ba O Nb O O Ba O Nb O O Ba Ba O O O O Ba O Ba", "tags": "0001001101111000001110110011010100000101011001001011111111001111100000001122122121212221211112212222221121111222212211221121211222112111121211121111111111111111111", "positions_angstrom": [[3.497, 2.172, 6.338], [4.709, 10.22, 8.665], [0.591, 2.062, 8.7], [7.538, 2.65, 9.468], [2.102, 1.363, 6.348], [1.678, 7.81, 5.24], [0.852, 2.079, 10.276], [4.028, 5.341, 12.496], [9.574, 1.588, 8.356], [8.42, 0.392, 10.586], [6.838, 4.056, 9.872], [8.654, 6.209, 11.359], [5.435, 3.834, 10.705], [1.025, 2.388, 5.683], [9.637, 4.157, 6.431], [4.038, 8.484, 5.892], [7.383, 0.137, 8.307], [5.687, 0.768, 6.498], [4.586, 7.497, 11.12], [4.018, 4.456, 11.131], [10.11, 6.044, 10.461], [10.448, 8.305, 8.973], [4.712, 0.999, 9.672], [7.726, 4.935, 10.92], [1.365, 6.654, 7.621], [8.922, 6.267, 8.052], [8.223, 7.488, 10.342], [2.317, 7.838, 9.897], [2.509, 8.99, 5.998], [0.762, 6.394, 17.434], [2.26, 10.498, 5.473], [2.86, 3.357, 11.456], [4.19, 7.248, 8.269], [8.236, 1.189, 9.175], [9.948, 6.637, 5.705], [6.011, 10.142, 7.639], [7.526, 5.428, 6.011], [3.747, 7.032, 9.802], [5.747, 3.474, 6.413], [2.441, 7.463, 12.737], [4.978, 2.168, 6.952], [9.031, 6.547, 12.848], [10.143, 2.932, 13.444], [4.911, 2.234, 8.596], [9.001, 5.64, 6.56], [4.855, 7.256, 13.95], [5.216, 6.1, 6.373], [1.629, 1.094, 7.896], [8.82, 1.649, 16.323], [0.963, 3.523, 8.06], [3.959, 7.022, 12.596], [9.44, 7.065, 9.329], [2.196, 1.896, 11.171], [8.894, 1.902, 13.491], [10.037, 7.506, 17.301], [3.48, 5.435, 9.953], [8.486, 7.003, 17.501], [6.982, 9.999, 12.834], [6.573, 4.87, 8.466], [2.074, 9.091, 7.551], [3.264, 1.02, 10.354], [1.749, 1.088, 12.451], [7.693, 2.011, 12.396], [9.704, 0.463, 13.579], [7.192, 0.58, 11.715], [6.244, 4.941, 6.859], [4.938, 7.596, 6.901], [1.471, 7.997, 8.546], [6.199, 8.6, 7.173], [1.042, 6.544, 6.022], [1.518, 5.007, 5.738], [0.704, 3.779, 6.458], [9.815, 9.256, 20.534], [4.525, 2.577, 20.866], [6.296, 6.529, 22.945], [9.796, 4.006, 22.755], [6.273, 3.655, 20.539], [8.045, 5.414, 23.237], [8.041, 9.293, 24.691], [8.051, 10.424, 21.096], [6.296, 4.004, 22.753], [7.9, 5.128, 21.084], [2.795, 6.528, 22.946], [5.906, 7.508, 19.685], [4.545, 5.414, 23.237], [1.044, 0.166, 23.223], [8.048, 6.854, 24.757], [6.063, 2.354, 18.91], [9.794, 1.285, 22.937], [2.518, 10.37, 19.075], [4.518, 6.717, 17.09], [0.042, 3.002, 18.938], [4.511, 5.188, 21.001], [4.543, 9.294, 24.694], [4.545, 6.853, 24.76], [1.13, 5.154, 21.1], [6.292, 9.257, 22.741], [4.543, 4.04, 24.706], [9.795, 6.531, 22.935], [4.543, 1.598, 24.751], [9.795, 9.26, 22.739], [6.296, 8.003, 24.327], [4.507, 6.181, 19.116], [4.515, 10.09, 20.94], [2.795, 9.254, 22.74], [7.822, 6.349, 19.346], [9.831, 3.89, 20.595], [1.118, 2.606, 21.138], [8.384, 2.657, 17.488], [1.044, 5.414, 23.236], [9.795, 8.002, 24.322], [1.046, 4.04, 24.708], [1.044, 1.597, 24.754], [6.328, 10.358, 19.035], [2.795, 8.003, 24.328], [2.794, 1.281, 22.935], [8.133, 2.668, 20.421], [4.468, 1.079, 19.023], [9.795, 2.747, 24.335], [6.294, 2.747, 24.333], [2.767, 2.41, 18.987], [1.046, 1.384, 19.569], [8.044, 4.04, 24.709], [10.461, 8.274, 18.731], [2.793, 4.004, 22.752], [8.229, 7.983, 20.456], [0.96, 7.938, 20.963], [4.543, 0.165, 23.221], [1.04, 6.853, 24.757], [6.294, 1.281, 22.939], [7.865, 1.259, 18.876], [2.847, 3.724, 20.652], [8.044, 1.598, 24.755], [2.632, 9.152, 20.661], [1.032, 10.452, 21.13], [6.257, 5.04, 18.977], [9.776, 0.362, 19.232], [1.043, 9.293, 24.693], [1.124, 6.502, 19.524], [8.044, 0.168, 23.222], [4.288, 0.713, 17.14], [5.119, 4.343, 15.393], [6.455, 9.2, 20.622], [2.795, 2.747, 24.331], [1.4, 3.911, 16.962], [9.738, 5.586, 19.448], [1.062, 1.398, 14.375], [8.063, 2.054, 14.909], [8.162, 0.267, 16.86], [2.44, 8.969, 16.773], [10.448, 1.678, 16.028], [4.346, 5.948, 15.381], [1.848, 10.313, 14.723], [2.716, 5.091, 19.037], [8.021, 8.834, 14.891], [5.184, 1.849, 15.18], [10.276, 8.345, 15.966], [2.576, 5.71, 15.195], [2.268, 2.71, 14.733], [5.833, 0.898, 10.82], [0.997, 5.131, 13.094], [3.027, 7.631, 19.403], [0.622, 9.151, 12.208]]}, "structure_after_r2SCAN": {"cell_angstrom": [10.5, 10.5, 30.0], "elements": "O O Si O Si O O O O O Si Si O O O O O O O Si O O Si O O O O O Si O O O O Si O Si O Si O O Si O O O Si O O O Si O Si Si Si Si Si O O O O O O O O O Si Si Si Si O Si O Si Hf O O O Hf Hf O O O O O O Hf Hf O O O O O O O O O O O O O O O Hf Hf O O Hf Hf O O Hf Hf O O O Hf O O Hf Hf Hf O Hf O O O O O Hf O O Hf Hf O Hf O O O O Hf Hf O O Hf Hf Ba O Nb O O Ba O Nb O O Ba Ba O O O O Ba O Ba", "tags": "0001001101111000001110110011010100000101011001001011111111001111100000001122122121212221211112212222221121111222212211221121211222112111121211121111111111111111111", "positions_angstrom": [[3.497, 2.172, 6.338], [4.709, 10.22, 8.665], [0.591, 2.062, 8.7], [7.547, 2.654, 9.458], [2.102, 1.363, 6.348], [1.678, 7.81, 5.24], [0.871, 2.065, 10.274], [4.099, 5.314, 12.494], [9.574, 1.588, 8.356], [8.456, 0.386, 10.563], [6.82, 4.04, 9.864], [8.589, 6.226, 11.334], [5.421, 3.798, 10.686], [1.025, 2.388, 5.683], [9.637, 4.157, 6.431], [4.038, 8.484, 5.892], [7.383, 0.137, 8.307], [5.687, 0.768, 6.498], [4.55, 7.501, 11.146], [4.019, 4.44, 11.132], [10.071, 6.059, 10.47], [10.448, 8.305, 8.973], [4.718, 0.997, 9.679], [7.697, 4.933, 10.905], [1.365, 6.654, 7.621], [8.922, 6.267, 8.052], [8.183, 7.493, 10.303], [2.314, 7.828, 9.889], [2.509, 8.99, 5.998], [0.414, 6.189, 17.45], [2.26, 10.498, 5.473], [2.841, 3.362, 11.462], [4.19, 7.248, 8.269], [8.236, 1.189, 9.175], [9.948, 6.637, 5.705], [6.011, 10.142, 7.639], [7.526, 5.428, 6.011], [3.744, 7.028, 9.81], [5.747, 3.474, 6.413], [2.336, 7.291, 12.67], [4.978, 2.168, 6.952], [8.942, 6.554, 12.83], [10.118, 2.813, 13.631], [4.911, 2.234, 8.596], [9.001, 5.64, 6.56], [4.679, 7.257, 14.005], [5.216, 6.1, 6.373], [1.629, 1.094, 7.896], [8.655, 1.335, 16.353], [0.963, 3.523, 8.06], [3.891, 6.975, 12.596], [9.428, 7.078, 9.326], [2.196, 1.883, 11.207], [8.864, 1.776, 13.54], [9.712, 7.324, 17.313], [3.491, 5.429, 9.953], [8.162, 6.813, 17.527], [7.011, 9.854, 12.692], [6.573, 4.87, 8.466], [2.074, 9.091, 7.551], [3.286, 1.019, 10.398], [1.721, 1.128, 12.508], [7.714, 1.945, 12.403], [9.646, 0.341, 13.538], [7.215, 0.535, 11.687], [6.244, 4.941, 6.859], [4.938, 7.596, 6.901], [1.471, 7.997, 8.546], [6.199, 8.6, 7.173], [1.042, 6.544, 6.022], [1.518, 5.007, 5.738], [0.704, 3.779, 6.458], [9.47, 9.042, 20.544], [4.192, 2.365, 20.868], [5.939, 6.309, 22.955], [9.439, 3.786, 22.765], [5.911, 3.464, 20.525], [7.689, 5.194, 23.247], [7.684, 9.073, 24.701], [7.71, 10.216, 21.104], [5.939, 3.785, 22.763], [7.525, 4.916, 21.078], [2.438, 6.308, 22.956], [5.559, 7.3, 19.687], [4.188, 5.195, 23.247], [0.687, -0.054, 23.233], [7.692, 6.634, 24.767], [5.696, 2.147, 18.838], [9.438, 1.066, 22.947], [2.148, 10.166, 19.122], [4.11, 6.586, 17.101], [-0.309, 2.823, 18.954], [4.167, 4.975, 20.995], [4.186, 9.074, 24.704], [4.188, 6.633, 24.77], [0.789, 4.943, 21.103], [5.936, 9.037, 22.751], [4.187, 3.82, 24.716], [9.439, 6.312, 22.945], [4.186, 1.378, 24.761], [9.439, 9.04, 22.749], [5.939, 7.784, 24.337], [4.154, 5.991, 19.109], [4.163, 9.878, 20.939], [2.438, 9.035, 22.75], [7.469, 6.154, 19.344], [9.481, 3.699, 20.605], [0.762, 2.4, 21.153], [8.084, 2.363, 17.461], [0.687, 5.194, 23.246], [9.439, 7.782, 24.332], [0.689, 3.82, 24.718], [0.688, 1.378, 24.764], [6.018, 10.156, 19.082], [2.438, 7.783, 24.338], [2.437, 1.061, 22.945], [7.763, 2.466, 20.409], [4.115, 0.826, 19.129], [9.438, 2.528, 24.345], [5.938, 2.527, 24.343], [2.425, 2.2, 19.016], [0.698, 1.194, 19.585], [7.687, 3.82, 24.719], [10.134, 8.084, 18.745], [2.436, 3.784, 22.762], [7.881, 7.778, 20.458], [0.598, 7.724, 20.982], [4.186, -0.055, 23.231], [0.683, 6.633, 24.767], [5.938, 1.061, 22.949], [7.546, 1.033, 18.924], [2.496, 3.525, 20.66], [7.688, 1.378, 24.765], [2.261, 8.937, 20.688], [0.665, 10.249, 21.142], [5.897, 4.837, 18.951], [9.432, 0.157, 19.236], [0.687, 9.073, 24.703], [0.781, 6.296, 19.53], [7.688, -0.052, 23.232], [3.972, 0.389, 17.268], [5.149, 4.426, 15.421], [6.118, 8.973, 20.647], [2.438, 2.527, 24.341], [1.08, 3.72, 16.961], [9.388, 5.399, 19.488], [0.995, 1.183, 14.446], [7.986, 1.841, 14.926], [7.87, -0.006, 16.813], [2.166, 8.871, 16.826], [10.289, 1.336, 16.119], [4.134, 5.868, 15.362], [1.607, 9.991, 14.598], [2.372, 4.885, 19.039], [7.767, 8.618, 14.782], [5.374, 1.96, 15.934], [9.963, 8.161, 15.986], [2.421, 5.364, 15.098], [2.256, 2.295, 15.085], [5.872, 0.896, 10.782], [0.843, 5.065, 13.038], [2.687, 7.42, 19.453], [0.548, 9.08, 12.214]]}, "run_times": ["melt and quench of 2 cells with the learned potential PET-MAD, 64 runs (163 atoms): 2,901 to 10,385 s each on 4 vCPUs (AMD EPYC, Intel Xeon).", "r²SCAN relaxation, 127 runs (163 atoms): 127 to 1,508 s each on 16 vCPUs (AMD EPYC, Intel Xeon).", "HSE06 single point, 4 runs (163 atoms): 476 to 915 s each on 16 vCPUs (AMD EPYC, Intel Xeon)."]}